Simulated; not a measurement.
{"formula": "CaLaCrWO6", "space_group": "Pc", "property": "magnetic ground state among collinear orders", "method": {"name": "r²SCAN+U (U = 1 eV on Cr and 3 eV on W)", "program": "dft", "known_error": "On oxides and halides with a U in our tests, it told rightly whether a magnet has a net moment or is an antiferromagnet in 158 of 184, missed measured ordered moments by 0.3 μB on average, and gave an order to 10 of 11 that really have none. Its competing phases and elements may have used any of our builds. Put on one zero, their energies agreed within 0.13 meV per atom in nine of ten, but about one magnetic run in fifty ended in another state."}, "notes": ["The moments are spins alone, and a site's is that within a sphere whose radius is about 0.4 of its atom's shortest bond. That holds only a third to three quarters of a 4d or 5d ion's spin.", "The values with spin–orbit coupling rest on a further run, with no atom moved and the spins started along c. All the others leave it out.", "The gap in r²SCAN+U may be too narrow, but a U on Mo or W can also open a gap in a crystal that is really a metal.", "The magnetic orders were compared without spin–orbit coupling, which is strong on W, and can change which is lowest."], "caution": "Some of these results are doubtful; see the notes after them.", "structure": {"cell": {"a": 5.516, "b": 5.611, "c": 9.573, "beta": 125.83}, "sites": [["Ca", "2a", 0, 0.2012, 0], ["La", "2a", 0.4799, 0.288, 0.5045], ["Cr", "2a", 0.7369, 0.2498, 0.2512], ["W", "2a", 0.2386, 0.2502, 0.7524], ["O", "2a", 0.0652, 0.0363, 0.2915], ["O", "2a", 0.3999, 0.4574, 0.2082], ["O", "2a", 0.4893, 0.0309, 0.707], ["O", "2a", 0.5773, 0.2659, 1.003], ["O", "2a", 0.909, 0.227, 0.4996], ["O", "2a", 0.9831, 0.4636, 0.7997]], "relaxed_in": "r²SCAN+U (U = 1 eV on Cr and 3 eV on W)", "starting_structure": "a calculated one from the Alexandria database"}, "values": {"magnetic_order": "ferrimagnetic", "kind_of_order_is_decided_in_this_method": true, "net_moment_μB_per_formula_unit": 1.0, "magnetisation_T": 0.097, "site_moments_μB": {"Cr": 2.33, "W": -0.86}, "with_spin_orbit": {"sizes_of_spin_moments_μB": {"Cr": 2.33, "W": 0.84}, "net_spin_moment_μB_per_formula_unit": 1.04}, "without_it_on_the_same_k_points": {"sizes_of_spin_moments_μB": {"Cr": 2.33, "W": 0.86}, "net_spin_moment_μB_per_formula_unit": 1.0}, "list_of_orders": [{"order": "the ground state's order (spins opposed in all of the Cr–W pairs at 3.86 Å, all at 3.90 Å and all at 3.95 Å)", "energy_meV_per_magnetic_atom": -37}, {"order": "spins opposed in none of the Cr–W pairs at 3.86 Å, all at 3.90 Å and half at 3.95 Å", "energy_meV_per_magnetic_atom": -34}, {"order": "spins opposed in none of the Cr–W pairs at 3.86 Å, none at 3.90 Å and all at 3.95 Å", "energy_meV_per_magnetic_atom": -34}, {"order": "spins opposed in all of the Cr–W pairs at 3.86 Å, none at 3.90 Å and half at 3.95 Å", "energy_meV_per_magnetic_atom": -33}, {"order": "parallel spins", "energy_meV_per_magnetic_atom": 0}]}, "ground_state": {"method": "r²SCAN+U", "program": "dft", "energy_above_hull_meV_per_atom": 74}, "notes_on_the_results": {"notes": ["By their coarse meshes of k-points, the list's energies can be several meV off.", "The lowest calculated mixture of competing phases rests on the fitted energy of W, with which that metal's compounds are usually off by 0.1 eV for each of its atoms, and seldom by over 0.3. Alloys and other metal-rich compounds of W are left out in r²SCAN+U, and one of them might lower the mixture.", "Spins are opposed in all of the Cr–W pairs at 3.87 Å and in all at 3.89 Å. The pairs that O bridges at over 140° are Cr–O–W at 3.87 to 3.94 Å (151 to 156°), all opposed.", "This is the lowest state found from 19 collinear starts. The list's distances and energies, per Cr or W atom, are from rougher runs with fewer k-points, on the structure relaxed from parallel spins. With the two compared states relaxed and with the full k-points, this state lies 59 meV per Cr or W atom below parallel spins. In rougher runs, whose k-points may differ, another magnetic order lies only 2.5 meV per Cr or W atom above the one that is given, and has a gap in r²SCAN+U that is about 0.5 eV wider. The list leaves out further states, from −21 up.", "The electrons with a U may settle in several states, and this is the lowest that a search found in this cell."]}}